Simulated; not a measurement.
{"formula": "Ni15O28", "space_group": "P1", "property": "orbital make-up of the electronic states", "method": {"name": "r²SCAN+U (U = 2.4 eV on Ni), with Löwdin's projections of the states", "program": "our DFT code", "known_error": "In our tests on eleven compounds of Cr to Ni, VASP's U, which acts on other orbitals than our DFT code's, gave the d states 1 to 9 points more of the valence edge, in one made the lowest empty state another band's, and moved the d states' centre up by up to 0.4 eV and the anion's p down by up to 0.6 in the five where those were compared, while another choice of orbitals often changes a share by 10 to 60% of itself."}, "notes": ["Our DFT code projects the states on free atoms' orbitals, made orthogonal by Löwdin's method, and our own script averages over energy, so counts and shares are approximate.", "A shell's centre is the mean energy of the middle 80% of its filled states, over all its element's atoms, and its marks are the means around their 10% and 90% points. Its count includes its share of the bonds, so a formally empty shell has one too.", "What a shell has below the lowest energy that is counted, as in the 2s bands of N, O and F, is left out, so its count can be short.", "Energies are from the valence-band top, and states are counted down to −12 eV. A shell may have gaps between its marks, so its centre is a mean and needn't be a level. Weight in a distant band can pull a mark far out, and the centre too.", "The U lowers the filled states of the shell that it acts on and raises the empty ones, so these figures depend on its size.", "The shares of the highest filled and the lowest empty state are means over any states that are degenerate with them. Those within 0.3 eV can differ, since a flatter band nearby can outweigh that state.", "The rest of the states lies in shells that aren't named, such as most elements' outer s, or in no orbital, as between the atoms. Most metals' empty p shells aren't projected on, so their neighbours' counts and shares take in part of that weight.", "The remaining notes are on the crystal's structure and ground state.", "In our tests on oxides of divalent Mn or Ni, the gap in r²SCAN with a U was mostly too narrow, by up to 1.8 eV.", "r²SCAN+U can choose the wrong magnetic order, or give one to a crystal that really has none.", "With a U, an order of the d orbitals can distort a crystal far more than it really does."], "caution": "The crystal's structure or ground state is in some doubt; see the notes after the results.", "structure": {"cell": {"a": 7.458, "b": 8.086, "c": 8.522, "alpha": 105.38, "beta": 106.18, "gamma": 102.94}, "sites": [["Ni", "1a", 0, 0, 0], ["Ni", "1a", 0.0003, 0.4985, 0.9956], ["Ni", "1a", 0.0727, 0.2117, 0.7842], ["Ni", "1a", 0.1437, 0.9267, 0.5653], ["Ni", "1a", 0.2156, 0.6418, 0.3494], ["Ni", "1a", 0.2904, 0.3572, 0.1407], ["Ni", "1a", 0.36, 0.0708, 0.9261], ["Ni", "1a", 0.4275, 0.7851, 0.708], ["Ni", "1a", 0.5003, 0.499, 0.4965], ["Ni", "1a", 0.5713, 0.2114, 0.2852], ["Ni", "1a", 0.6359, 0.9236, 0.0694], ["Ni", "1a", 0.7083, 0.6395, 0.8531], ["Ni", "1a", 0.785, 0.3552, 0.6408], ["Ni", "1a", 0.8582, 0.0705, 0.4266], ["Ni", "1a", 0.9258, 0.782, 0.2097], ["O", "1a", 0.0276, 0.2513, 0.9939], ["O", "1a", 0.0473, 0.4348, 0.787], ["O", "1a", 0.0931, 0.9903, 0.7978], ["O", "1a", 0.118, 0.1553, 0.5767], ["O", "1a", 0.1704, 0.6997, 0.5578], ["O", "1a", 0.1908, 0.8606, 0.3392], ["O", "1a", 0.2399, 0.4142, 0.3464], ["O", "1a", 0.2654, 0.5781, 0.1434], ["O", "1a", 0.3051, 0.1264, 0.1322], ["O", "1a", 0.3367, 0.297, 0.9312], ["O", "1a", 0.377, 0.8425, 0.9175], ["O", "1a", 0.4068, 0.0126, 0.7204], ["O", "1a", 0.4476, 0.5567, 0.7012], ["O", "1a", 0.4788, 0.7261, 0.5025], ["O", "1a", 0.5222, 0.2722, 0.4912], ["O", "1a", 0.5518, 0.4394, 0.2904], ["O", "1a", 0.5929, 0.9848, 0.278], ["O", "1a", 0.6212, 0.1519, 0.0767], ["O", "1a", 0.658, 0.6967, 0.0608], ["O", "1a", 0.6949, 0.8712, 0.8661], ["O", "1a", 0.7349, 0.417, 0.8468], ["O", "1a", 0.762, 0.5819, 0.6475], ["O", "1a", 0.809, 0.1267, 0.6327], ["O", "1a", 0.8315, 0.2958, 0.4316], ["O", "1a", 0.8802, 0.8426, 0.4165], ["O", "1a", 0.9023, 0.0089, 0.2106], ["O", "1a", 0.9524, 0.5605, 0.2041], ["O", "1a", 0.9691, 0.747, 0.0007]], "relaxed_in": "r²SCAN+U (U = 2.4 eV on Ni)", "starting_structure": "a guess, made by putting other elements into another crystal's structure, and relaxing or resizing it with learned potentials"}, "values": {"filled_shells": {"Ni 3d": {"electrons_per_atom": 8.0, "centre_eV": -4.22, "lower_mark_eV": -6.6, "upper_mark_eV": -2.0}, "O 2p": {"electrons_per_atom": 4.8, "centre_eV": -3.79, "lower_mark_eV": -6.7, "upper_mark_eV": -1.4}}, "shares_within_0.3_eV_of_the_valence_band_top_percent": {"O 2p": 67, "Ni 3d": 31, "the rest": 2}, "shares_within_0.3_eV_of_the_conduction_band_bottom_percent": {"Ni 3d": 52, "O 2p": 44, "the rest": 5}, "shares_of_the_highest_filled_state_percent": {"O 2p": 68, "Ni 3d": 30, "the rest": 2}, "shares_of_the_lowest_empty_state_percent": {"Ni 3d": 54, "O 2p": 40, "the rest": 6}, "other_spins_edge_below_the_valence_band_top_eV": 0.47, "other_spins_edge_above_the_conduction_band_bottom_eV": 0.06, "top_and_bottom_have_opposite_spins": false}, "ground_state": {"method": "r²SCAN+U", "program": "our DFT code", "energy_above_hull_meV_per_atom": 140, "magnetic_order": "ferrimagnetic", "kind_of_order_is_decided_in_this_method": false}, "notes_on_the_results": {"notes": ["The remaining notes are on the crystal's structure and ground state.", "The crystal's relaxation began in space group P-1 with 43 atoms in the primitive cell, and didn't keep that symmetry.", "The magnetic order is undecided, since the lowest states are too close to rank with confidence.", "Against the structure on which the magnetic orders were first compared, the lowest one's relaxation strains the crystal by up to 1.1% and shifts atoms by up to 0.12 Å.", "The electrons with a U may settle in several states, and this is the lowest that a search found in this cell."]}, "run_times": {"this_property": ["Our DFT code, r²SCAN+U single point with density of states (43 atoms, 80 k-points, 8×8×8 k-mesh for the density of states, spin-polarised): 26 min on 16 vCPUs (AMD EPYC)."]}}